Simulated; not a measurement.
{"formula": "MnFeP2", "space_group": "P2_1/m", "property": "plasma frequency and Fermi velocity", "method": {"name": "r²SCAN", "program": "The DFT code and BoltzTraP2 26.3.1", "known_error": "In our tests on 28 metals, its plasma frequencies missed the measured ones by 13% in the median and were mostly too high, most of all in the magnets Fe and FeSn, at 1.7 and 2.6 times the measured."}, "notes": ["BoltzTraP2 interpolated the bands from 790 irreducible k-points. The sums over the Fermi surface are at 300 K, without spin–orbit coupling. The plasma frequency is Drude's, unscreened. All electrons are taken to have one mean free path λ, which isn't calculated. Correlations that make electrons heavier are left out.", "These are the figures of the magnetic order that is given, and can change much with that order.", "The remaining notes are on the crystal's structure and ground state.", "r²SCAN puts the magnetic metals Cr, Fe and Co too low in energy beside many of their compounds, so one that has been made can seem unstable, most of all where that element is among its competing phases.", "r²SCAN can give a metal moments that are too large, or that the real one lacks, and can choose the wrong order."], "caution": "The crystal's structure or ground state is in some doubt; see the notes after the results.", "structure": {"cell": {"a": 5.193, "b": 3.145, "c": 5.798, "beta": 90.3}, "sites": [["Mn", "2e", 0.0032, 0.25, 0.1955], ["Fe", "2e", 0.5053, 0.25, 0.2989], ["P", "2e", 0.1944, 0.25, 0.5683], ["P", "2e", 0.6844, 0.25, 0.9288]], "relaxed_in": "r²SCAN", "starting_structure": "a calculated one from the Open Quantum Materials Database"}, "values": {"plasma_frequency_eV": 1.7, "rms_fermi_velocity_1e5_m_per_s": 2.12, "resistivity_times_mean_free_path_1e-16_ohm_m2": 39.7, "lowest_plasma_frequency_eV": 1.45, "highest_plasma_frequency_eV": 1.86, "resistivity_times_mean_free_path_along_best_axis_1e-16_ohm_m2": 32.4, "resistivity_times_mean_free_path_along_worst_axis_1e-16_ohm_m2": 49.3}, "ground_state": {"method": "r²SCAN", "program": "dft", "energy_above_hull_meV_per_atom": 18, "magnetic_order": "antiferromagnetic"}, "notes_on_the_results": {"notes": ["The plasma frequency is 1.86 eV along b, 1.77 at 20° from [101] and 1.45 at 13° from [10−1], with a root mean square of 1.70. On their own k-mesh, these sums have 0.29 states per eV and atom at the Fermi level.", "The resistivity times λ is 32.4 × 10⁻¹⁶ Ω m² along b, 40.9 at 16° from the normal to the bc plane and 49.3 at 16° from c, with a harmonic mean of 39.7.", "The remaining notes are on the crystal's structure and ground state.", "Another structure of this formula, one from the Materials Project in space group Pmc2_1, lies 14 meV per atom below the crystal."]}, "run_times": {"this_property": ["r²SCAN single point with band energies, 6 runs (16 atoms, 450 k-points, spin-polarised): from 36 s (bands at 117 k-points) to 86 s (bands at 320 k-points) on 16 vCPUs (Intel Xeon), summing to 5.5 min.", "BoltzTraP2, band interpolation and Boltzmann transport, 3 runs (16 atoms, 12 bands): from 3 s (117 irreducible k-points) to 6 s (790 irreducible k-points) on 4 vCPUs (AMD EPYC), summing to 12 s.", "Together these used 90 vCPU-minutes."]}}